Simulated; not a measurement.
{"formula": "Li5CrCl8", "space_group": "Cmmm", "property": "magnetic ordering temperature, exchange couplings and magnons", "method": {"name": "r²SCAN+U (U = 1 eV on Cr) fit to collinear orders' energies, with a classical Monte Carlo", "program": "The DFT code and UppASD 6.0.2", "known_error": "On oxides and fluorides with a U it was mostly too low, and came within a quarter of the measured ordering temperature for 7 of 9 in our first test but only 1 of 11 in a second, where it gave 0.1 to 2 times the measured one, and it was far too high for a ferromagnetic iodide."}, "notes": ["These values belong to the calculated collinear order, which may well not be the real one, and another order would have others.", "The couplings are from the energies of collinear orders, with the relaxed crystal held. 10 runs were made, in cells of up to 28 atoms. The k-meshes have 24 points.", "The model leaves out anisotropy, which can hold a collinear order against a small gain.", "The Curie–Weiss temperature is much rougher than an ordering temperature, and can have the wrong sign where couplings compete.", "A coupling's neighbours are the number of such pairs that an atom of its first site has, on average.", "With the same couplings, quantum spins S would have mean-field and Curie–Weiss temperatures (S + 1)/S times as large as these classical ones.", "With a U the couplings and magnons may still be too strong. Classical spins order too low, which can hide that in the temperature.", "The remaining notes are on the crystal's structure and ground state.", "In our tests on five chlorides and bromides, the gap in r²SCAN with a U was up to 1.5 eV too narrow.", "r²SCAN+U can choose the wrong magnetic order, or give one to a crystal that really has none."], "caution": "Some of these results are doubtful; see the notes after them.", "structure": {"cell": {"a": 7.239, "b": 10.158, "c": 7.229}, "sites": [["Li", "2a", 0, 0, 0], ["Li", "8m", 0.25, 0.25, 0.233], ["Cr", "2d", 0, 0, 0.5], ["Cl", "4i", 0, 0.2482, 0], ["Cl", "4j", 0, 0.233, 0.5], ["Cl", "8o", 0.2303, 0, 0.2683]], "relaxed_in": "r²SCAN+U (U = 1 eV on Cr)", "starting_structure": "a calculated one from the Materials Project"}, "values": {"curie_temperature_K": null, "mean_field_temperature_K": null, "curie_weiss_temperature_K": 0.53, "model_keeps_the_order": false, "magnon_bandwidth_meV": null, "mean_spins_with_what_they_induce_μB": {"Cr": 3.0}, "chief_couplings": [{"pair": "Cr–Cr", "distance_Å": 6.24, "neighbours": 4, "J_meV": 0.09}, {"pair": "Cr–Cr", "distance_Å": 7.23, "neighbours": 4, "J_meV": -0.05}]}, "ground_state": {"method": "r²SCAN+U", "program": "dft", "energy_above_hull_meV_per_atom": 0, "magnetic_order": "ferromagnetic", "kind_of_order_is_decided_in_this_method": false}, "notes_on_the_results": {"notes": ["They are fitted to E = −Σ J e·e over pairs of unit vectors, so a positive J favours parallel spins. There are 3 couplings, out to 7.2 Å, which take in those of longer bonds. The fit misses the energies by 0.02 meV per spin, where those energies span 0.44 meV per spin. So large a misfit could hide weak couplings that matter, so the results are rough. One of the orders lies 0.07 meV per spin below the calculated order.", "All of one atom's couplings add up to: Cr +0.14 meV.", "Cooled in UppASD, the model ends in a spiral with a period of about 13 Å, 0.10 meV per spin below this order. That gain is 59.1% of the cooled state's energy. In that state the Cr–Cr pairs at 6.24 Å that are parallel in this order have a mean cosine of +0.64, and the Cr–Cr pairs at 7.23 Å that are parallel in this order have a mean cosine of −0.58.", "In a classical Monte Carlo (UppASD) the cooled state orders at 0.71 K, against 1.3 K in mean field. Since that state isn't the collinear order that was calculated, neither of its temperatures is given as a value.", "The remaining notes are on the crystal's structure and ground state.", "The magnetic order is undecided, since the lowest states are too close to rank with confidence.", "The gap depends on the order: in r²SCAN+U and on the same k-points, another state, with opposed spins and no net moment, has a gap that is 0.07 eV wider."]}, "run_times": {"this_property": ["r²SCAN+U single point, 4 runs (28 atoms, 24 k-points, spin-polarised): 8 to 11 s each on 16 vCPUs (AMD EPYC), summing to 38 s.", "r²SCAN+U single point, 6 runs (28 atoms, 24 k-points, spin-polarised): 18 to 26 s each on 4 vCPUs (AMD EPYC), summing to 2.1 min.", "UppASD, classical Heisenberg Monte Carlo temperature scan with the model's ground state (1 spin and 4 couplings per cell, supercells of some thousands of spins): 27 s on 16 vCPUs (AMD EPYC).", "Together these used 26 vCPU-minutes."]}}